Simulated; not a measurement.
{"formula": "CrSbS2", "space_group": "R-3m", "property": "magnetic ground state among collinear orders", "method": {"name": "r²SCAN", "program": "dft", "known_error": "On metals of V to Ni other than oxides and halides in our tests, it told rightly whether a magnet has a net moment or is an antiferromagnet in 82 of 96, made strong magnets' net moments 14% too large on average, and gave moments to 13 of 22 that have no magnetic order. Its competing phases and elements may have used any of our builds. Put on one zero, their energies agreed within 0.13 meV per atom in nine of ten, but about one magnetic run in fifty ended in another state."}, "notes": ["The moments are spins alone, and a site's is that within a sphere whose radius is about 0.4 of its atom's shortest bond.", "The values with spin–orbit coupling rest on a further run, with no atom moved and the spins started along c. All the others leave it out.", "Plain r²SCAN's moments in the antiferromagnetic metals that we tested were about right where the measured ones are large, but 1 to 2 μB too high where those are about 2 μB or less. Plain r²SCAN also gives moments, small or large, to many metals that have no magnetic order.", "Without a U, r²SCAN can turn an insulating sulfide or selenide with moments into a metal, as r²SCAN did GaV₄S₈ in our tests, though most such metals had no gap in HSE06 either."], "caution": "Some of these results are doubtful; see the notes after them.", "structure": {"cell": {"a": 3.477, "c": 24.065}, "sites": [["Cr", "3a", 0, 0, 0], ["Sb", "3b", 0, 0, 0.5], ["S", "6c", 0, 0, 0.3871]], "relaxed_in": "r²SCAN", "starting_structure": "a calculated one from the Alexandria database"}, "values": {"magnetic_order": "antiferromagnetic", "kind_of_order_is_decided_in_this_method": true, "net_moment_μB_per_formula_unit": 0.0, "site_moments_μB": {"Cr": [2.71, -2.71], "S": [0.06, -0.06]}, "with_spin_orbit": {"sizes_of_spin_moments_μB": {"Cr": 2.71}}, "without_it_on_the_same_k_points": {"sizes_of_spin_moments_μB": {"Cr": 2.71}}, "list_of_orders": [{"order": "the ground state's order (spins opposed in none of the Cr–Cr pairs at 3.48 Å, none at 6.03 Å and all at 8.26 Å)", "energy_meV_per_magnetic_atom": -9.7}, {"order": "parallel spins", "energy_meV_per_magnetic_atom": 0}, {"order": "spins opposed in 1/3 of the Cr–Cr pairs at 3.48 Å, 2/3 at 6.03 Å and 1/6 at 8.26 Å", "energy_meV_per_magnetic_atom": 0.9}, {"order": "spins opposed in 2/3 of the Cr–Cr pairs at 3.48 Å, 1/3 at 6.03 Å and 1/3 at 8.26 Å", "energy_meV_per_magnetic_atom": 6.7}]}, "ground_state": {"method": "r²SCAN", "program": "dft", "energy_above_hull_meV_per_atom": 45}, "notes_on_the_results": {"notes": ["By their coarse meshes of k-points, the list's energies can be several meV off.", "Spins are parallel out to 6.95 Å, and opposed in all of the Cr–Cr pairs at 8.27 Å and in all at 8.97 Å. The spins form alternating (001) layers, 8.0 Å apart.", "This is the lowest state found from seven collinear starts. The list's distances and energies, per Cr, are from rougher runs with fewer k-points, on the structure relaxed from parallel spins. With the two compared states relaxed and with the full k-points, this state lies 7.8 meV per Cr below parallel spins. The list leaves out further states, from +11.7 up."]}}